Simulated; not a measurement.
{"formula": "CuAu6Ga", "space_group": "I4/mmm", "property": "Mössbauer parameters", "of": {"nucleus": "197Au"}, "method": {"name": "r²SCAN", "program": "dft", "known_error": "Those of linear gold(I) were 11 to 38% too small, and those of square-planar gold(III) up to 1.9 mm/s off, most of all where the measured one is near zero."}, "notes": ["Spin–orbit coupling is left out, which can move the gradients at and beside Au. In our tests it moved some heavy elements' by next to nothing, and Bi's in Bi₂Se₃ by over half."], "values": {"sites": {"Au1": {"isomer_shift_mm_per_s": null, "quadrupole_splitting_mm_per_s": 0.25, "Vzz_1e21_V_per_m2": 2.37, "asymmetry": 0, "Vzz_axis": "along c"}, "Au2": {"isomer_shift_mm_per_s": null, "quadrupole_splitting_mm_per_s": -0.63, "Vzz_1e21_V_per_m2": -5.91, "asymmetry": 0.19, "Vzz_axis": "at right angles to c"}}}, "structure": {"cell": {"a": 4.112, "c": 15.594}, "sites": [["Cu", "2a", 0, 0, 0], ["Au", "4e", 0, 0, 0.2482], ["Au", "8g", 0, 0.5, 0.1134], ["Ga", "2b", 0, 0, 0.5]], "relaxed_in": "r²SCAN", "starting_structure": "a calculated one from the Alexandria database"}, "ground_state": {"method": "r²SCAN", "program": "dft", "energy_above_hull_meV_per_atom": 19, "magnetic_order": "none"}, "notes_on_the_results": {"notes": ["The parameters are for atoms at rest. Velocities are for the γ ray of 77.3 keV. The splitting has the sign of eQVzz, for the ground level's tabulated quadrupole moment Q of +547 mb (Stone, IAEA, INDC(NDS)-0833, 2021). A site's number counts its element's sites in the structure's order.", "At Au1 the isomer shift comes out as −0.72 mm/s.", "At Au2 the isomer shift comes out as +0.50 mm/s.", "By Löwdin's projections in the DFT code, Au1's d orbitals hold 9.78 electrons, and dxy + dx²−y² − (dxz + dyz)/2 − dz² is 0.00, with z along the axis of Vzz; Au2's d orbitals hold 9.71 electrons, and dxy + dx²−y² − (dxz + dyz)/2 − dz² is −0.03, with z along the axis of Vzz. These counts move charge from anions to cations, so they compare only between sites with like neighbours, and to about 0.03 electron. A positive imbalance makes Vzz more positive, but uneven p orbitals, which aren't counted, often outweigh it.", "The isomer shift is against a source in Pt, from the density at the nucleus by a straight line that is fitted to the measured shifts of 12 sites. It misses those by nearly a fifth of their range, so the shift isn't given as a value."]}, "run_times": {"this_property": ["r²SCAN single point with electric field gradients (8 atoms, 3,087 k-points): 77 s on 4 vCPUs (Intel Xeon).", "r²SCAN single point with electric field gradients on a coarser k-mesh as a check (8 atoms, 1,600 k-points): 30 s on 4 vCPUs (Intel Xeon).", "r²SCAN single point (8 atoms, 800 k-points): 31 s on 4 vCPUs (AMD EPYC).", "Together these used 9.2 vCPU-minutes."]}}